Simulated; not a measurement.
{"material": "amorphous SiO₂/largely crystalline HfO₂ with an oxide layer of 75% Ba and 25% Pb", "family": "dipole layers between amorphous silica and largely crystalline hafnia", "design": {"dopant": "Pb", "codopant": "Ba", "share": 75}, "added_cations_1e14_per_cm2": {"Ba": 5.44, "Pb": 1.81}, "method": "Learned potentials made this structure. NEP89 quenched the two films, and PET-MAD relaxed them, and then, with every mass set to 25 u, melted the middle of the stack at 5000 K, held it at 3200 K for 4.5 ps, cooled it to 1400 K in 9 ps and then to 100 K, and relaxed it. r²SCAN at 500 eV (PAW, Γ point, dipole correction) then relaxed it for up to 12 steps, towards 0.12 eV/Å. Atoms tagged 0 stayed where the potentials put them, and those tagged 2 moved as one body. The undoped stacks' and crystalline oxides' values were calculated beforehand in the DFT code, with the same PAW files. A threshold shift is the vacuum step of a blank, which is the same stack with a layer of HfO₂, less this stack's.", "check_against_measurements": "This method missed its check: for six elements, differences between mean shifts were 0.32 V off, where 0.25 was allowed and predicting no change gives 0.44. That supports a large change's direction, and not its size. The other quantities are unchecked. No measured shift was compared for Ba. No measured shift was compared for Pb.", "limits": "There is no silicon channel, gate metal or fixed charge, and the layer was put at the interface by hand. The potentials have no explicit long-range electrostatics. PET-MAD's energies favour large dipoles more than r²SCAN's do, so it probably exaggerates differences between layers. The slab's free faces can set its gap. The melt's height is fixed by an assumed volume for each oxide, which the added thickness mostly repeats.", "note": "This is one small glass. Its step scatters from glass to glass by 0.6 to 1.2 V, depending on the layer, so only the mean of many is a prediction. A state's shares are as the DFT code divides it among the atoms, and another division would give other shares.", "zero_of_the_shifts": "The blank only adds HfO₂ to HfO₂, which should shift nothing, yet its vacuum step lies 0.26 ± 0.05 V from that of the stack with no layer, for an unknown cause. So the zero of these shifts is unsure by about that much, and those from the blank were mostly more negative than the measured ones.", "threshold_shift_of_all_cells_V": {"mean": -1.368, "standard_error": 0.085, "cells": 128, "mean_from_the_stack_with_no_layer": -1.103}, "r2SCAN": {"vacuum_step_hafnia_less_silica_eV": 0.695, "slab_gap_eV": 3.413, "highest_filled_state_shares": {"O": 0.84, "Si": 0.01, "Hf": 0.04, "Ba": 0.01, "Pb": 0.11}, "lowest_empty_state_shares": {"O": 0.69, "Si": 0.27, "Hf": 0.0, "Ba": 0.04, "Pb": 0.0}, "threshold_shift_V": -2.195, "largest_force_left_eV_per_angstrom": 0.103, "dopants": {"Ba": {"effective_coordination_number": 4.76, "oxygen_bond_angstrom": 2.655, "share_of_its_oxygens_on_Si": 0.59, "share_of_its_oxygens_on_Hf": 0.5}, "Pb": {"effective_coordination_number": 3.35, "oxygen_bond_angstrom": 2.338, "share_of_its_oxygens_on_Si": 0.43, "share_of_its_oxygens_on_Hf": 0.71}}, "Si_O_Si_bridges": 42, "oxygens_on_one_Si": 12, "O_O_bonds": 0}, "structure_from_the_learned_potentials": {"cell_angstrom": [10.5, 10.5, 30.0], "elements": "O Si O O O O Si O O O Si O O O Si O O Si O Si O Si O O O Si O Si Si O Si Si O O O O Si O O O O O Si O O O O O Si Si Si Si O O O O O O O O Si O O Si Si Si O O Si O Si O O Hf O Hf Hf Hf Hf O Hf O Hf Hf O O Hf O Hf O Hf O Hf O O Hf O O O Hf O Hf O O O O O O O O O O Hf O O O O O O O O O O O Hf Hf Hf O Hf O O Hf O O O O Hf O Hf O Hf O O O Ba Ba O O O Pb O Ba Ba O Ba O Pb O Ba O", "tags": "0101000010011010010001010111010000100011110111101101010110111110100100111122112212211212121122221111122122211221212221111222122111121211122221211111111111111111", "positions_angstrom": [[2.121, 7.28, 5.342], [5.989, 8.277, 10.047], [10.264, 1.556, 8.077], [8.336, 1.267, 16.689], [2.691, 8.242, 7.831], [8.355, 8.876, 6.896], [4.831, 10.38, 6.226], [0.05, 10.174, 6.116], [8.964, 3.897, 12.02], [6.27, 8.581, 8.464], [0.687, 0.964, 6.853], [0.456, 9.784, 13.457], [1.398, 2.438, 10.003], [10.127, 7.461, 5.713], [2.026, 10.019, 13.039], [0.096, 8.623, 8.129], [5.405, 4.219, 6.492], [6.173, 5.427, 10.072], [1.073, 3.748, 7.682], [0.381, 2.865, 8.836], [3.674, 9.359, 5.647], [8.963, 4.536, 10.593], [3.021, 3.514, 5.819], [9.316, 8.664, 10.491], [0.8, 4.905, 5.358], [9.877, 1.794, 16.966], [9.476, 4.9, 19.086], [4.047, 4.552, 12.188], [0.868, 6.426, 5.926], [5.328, 4.598, 11.173], [1.425, 3.586, 6.106], [3.498, 0.993, 8.448], [4.831, 1.484, 5.752], [4.603, 10.494, 7.818], [6.749, 9.47, 10.89], [6.742, 6.724, 6.735], [9.913, 8.779, 6.667], [4.023, 2.496, 8.05], [3.556, 1.024, 10.074], [6.416, 2.215, 13.029], [8.612, 0.716, 11.241], [9.5, 6.039, 10.413], [6.857, 8.356, 6.978], [6.707, 6.883, 10.48], [4.559, 4.112, 13.676], [9.669, 3.63, 9.468], [10.466, 7.398, 12.443], [1.055, 6.288, 7.544], [3.805, 7.628, 12.025], [10.259, 7.377, 10.843], [1.317, 7.613, 8.434], [9.902, 8.51, 13.512], [0.813, 2.128, 5.703], [2.566, 8.718, 12.202], [2.126, 0.716, 7.596], [2.938, 10.366, 14.297], [1.947, 0.896, 12.109], [6.137, 9.443, 5.982], [7.454, 4.48, 9.87], [1.188, 7.39, 10.03], [5.922, 3.214, 14.217], [3.2, 3.244, 11.657], [9.683, 7.881, 14.922], [5.452, 5.758, 7.105], [8.36, 9.66, 11.342], [3.242, 7.932, 6.314], [4.287, 6.706, 6.498], [4.446, 8.099, 10.528], [4.372, 2.923, 6.507], [5.309, 5.519, 8.712], [2.515, 1.924, 11.021], [8.489, 9.18, 12.917], [9.735, 9.919, 19.001], [6.204, 0.972, 16.923], [2.532, 3.384, 22.637], [4.282, 4.799, 23.123], [6.088, 2.997, 20.463], [9.49, 3.291, 20.45], [4.282, 10.046, 23.136], [6.036, 5.911, 22.843], [6.206, 8.712, 20.373], [9.531, 3.381, 22.641], [0.782, 4.796, 23.123], [2.355, 8.501, 20.543], [0.527, 6.509, 17.429], [2.532, 0.659, 22.84], [9.502, 8.796, 20.567], [4.281, 8.672, 24.608], [0.776, 0.696, 19.246], [7.778, 3.423, 24.596], [4.294, 5.521, 19.035], [5.46, 2.22, 15.458], [9.533, 2.13, 24.225], [2.531, 8.633, 22.653], [4.278, 3.427, 24.594], [0.783, 10.044, 23.136], [4.077, 0.498, 17.112], [7.769, 4.659, 21.019], [2.399, 9.778, 18.991], [0.916, 5.84, 19.156], [8.09, 7.651, 19.728], [7.784, 4.796, 23.126], [0.781, 6.231, 24.654], [7.771, 9.784, 21.098], [4.282, 0.988, 24.653], [6.029, 3.386, 22.639], [6.029, 8.634, 22.653], [4.201, 4.504, 20.903], [0.845, 4.569, 20.986], [0.782, 0.986, 24.655], [0.785, 3.425, 24.594], [5.937, 9.858, 18.814], [2.532, 7.378, 24.232], [4.285, 1.896, 20.807], [7.787, 6.23, 24.656], [9.532, 0.653, 22.845], [6.034, 0.659, 22.842], [2.441, 4.41, 18.876], [5.682, 6.9, 19.659], [6.485, 9.821, 15.949], [2.534, 1.815, 18.945], [9.533, 5.909, 22.838], [9.53, 8.63, 22.651], [4.282, 6.232, 24.652], [4.2, 0.539, 19.246], [7.78, 10.044, 23.138], [6.032, 2.134, 24.223], [0.534, 7.423, 20.39], [2.503, 3.155, 20.545], [7.866, 2.157, 20.452], [6.089, 4.409, 19.004], [2.533, 2.135, 24.222], [4.265, 9.515, 20.872], [2.531, 5.911, 22.838], [4.32, 5.317, 17.056], [0.829, 9.891, 21.035], [7.584, 5.763, 19.184], [7.782, 0.985, 24.658], [9.534, 7.377, 24.232], [0.782, 8.672, 24.608], [6.034, 7.38, 24.234], [2.86, 6.928, 19.461], [7.777, 8.671, 24.61], [0.586, 0.619, 17.019], [6.61, 1.994, 10.5], [8.583, 8.812, 17.025], [10.023, 2.293, 18.533], [0.688, 2.051, 20.755], [5.631, 1.924, 18.661], [2.442, 9.543, 16.484], [4.874, 7.786, 13.162], [9.154, 1.97, 13.561], [9.55, 5.366, 15.793], [10.331, 2.858, 15.837], [5.551, 10.09, 13.74], [3.315, 6.005, 12.013], [5.846, 6.182, 15.698], [6.975, 4.292, 14.774], [2.958, 2.984, 16.615], [7.572, 6.237, 17.238]]}, "structure_after_r2SCAN": {"cell_angstrom": [10.5, 10.5, 30.0], "elements": "O Si O O O O Si O O O Si O O O Si O O Si O Si O Si O O O Si O Si Si O Si Si O O O O Si O O O O O Si O O O O O Si Si Si Si O O O O O O O O Si O O Si Si Si O O Si O Si O O Hf O Hf Hf Hf Hf O Hf O Hf Hf O O Hf O Hf O Hf O Hf O O Hf O O O Hf O Hf O O O O O O O O O O Hf O O O O O O O O O O O Hf Hf Hf O Hf O O Hf O O O O Hf O Hf O Hf O O O Ba Ba O O O Pb O Ba Ba O Ba O Pb O Ba O", "tags": "0101000010011010010001010111010000100011110111101101010110111110100100111122112212211212121122221111122122211221212221111222122111121211122221211111111111111111", "positions_angstrom": [[2.121, 7.28, 5.342], [5.996, 8.303, 10.059], [10.264, 1.556, 8.077], [8.355, 1.419, 16.644], [2.691, 8.242, 7.831], [8.355, 8.876, 6.896], [4.831, 10.38, 6.226], [0.05, 10.174, 6.116], [8.97, 3.934, 11.975], [6.27, 8.581, 8.464], [0.687, 0.964, 6.853], [0.49, 9.793, 13.46], [1.401, 2.446, 9.995], [10.127, 7.461, 5.713], [2.057, 10.042, 13.05], [0.096, 8.623, 8.129], [5.405, 4.219, 6.492], [6.184, 5.446, 10.07], [1.073, 3.748, 7.682], [0.381, 2.865, 8.836], [3.674, 9.359, 5.647], [8.974, 4.579, 10.555], [3.021, 3.514, 5.819], [9.331, 8.714, 10.458], [0.8, 4.905, 5.358], [9.887, 1.952, 16.941], [9.467, 5.132, 19.064], [4.064, 4.583, 12.183], [0.868, 6.426, 5.926], [5.342, 4.609, 11.16], [1.425, 3.586, 6.106], [3.498, 0.993, 8.448], [4.831, 1.484, 5.752], [4.603, 10.494, 7.818], [6.773, 9.504, 10.86], [6.742, 6.724, 6.735], [9.913, 8.779, 6.667], [4.023, 2.496, 8.05], [3.554, 1.044, 10.067], [6.451, 2.282, 13.059], [8.63, 0.775, 11.189], [9.5, 6.087, 10.359], [6.857, 8.356, 6.978], [6.703, 6.902, 10.482], [4.578, 4.153, 13.662], [9.683, 3.678, 9.425], [10.45, 7.436, 12.426], [1.055, 6.288, 7.544], [3.844, 7.667, 12.019], [10.253, 7.417, 10.832], [1.317, 7.613, 8.434], [9.9, 8.552, 13.502], [0.813, 2.128, 5.703], [2.598, 8.735, 12.216], [2.126, 0.716, 7.596], [2.985, 10.416, 14.279], [1.951, 0.905, 12.091], [6.137, 9.443, 5.982], [7.468, 4.516, 9.83], [1.193, 7.41, 10.026], [5.956, 3.296, 14.24], [3.204, 3.271, 11.648], [9.624, 7.939, 14.904], [5.452, 5.758, 7.105], [8.381, 9.721, 11.308], [3.242, 7.932, 6.314], [4.287, 6.706, 6.498], [4.445, 8.132, 10.497], [4.372, 2.923, 6.507], [5.309, 5.519, 8.712], [2.518, 1.945, 11.023], [8.517, 9.25, 12.877], [9.704, 10.152, 18.989], [6.208, 1.083, 16.981], [2.506, 3.612, 22.63], [4.257, 5.026, 23.116], [6.074, 3.228, 20.466], [9.472, 3.526, 20.439], [4.256, 10.273, 23.129], [6.011, 6.138, 22.836], [6.187, 8.932, 20.369], [9.505, 3.608, 22.634], [0.756, 5.023, 23.116], [2.324, 8.724, 20.546], [0.53, 6.742, 17.418], [2.506, 0.886, 22.833], [9.474, 9.034, 20.562], [4.255, 8.899, 24.601], [0.758, 0.914, 19.248], [7.753, 3.651, 24.589], [4.282, 5.746, 19.037], [5.484, 2.334, 15.48], [9.507, 2.357, 24.218], [2.506, 8.86, 22.646], [4.253, 3.654, 24.587], [0.758, 10.272, 23.129], [4.075, 0.677, 17.125], [7.75, 4.893, 21.0], [2.378, 9.989, 18.984], [0.917, 6.072, 19.153], [8.075, 7.887, 19.694], [7.758, 5.024, 23.119], [0.756, 6.458, 24.647], [7.742, 10.004, 21.084], [4.257, 1.215, 24.646], [6.004, 3.614, 22.632], [6.004, 8.861, 22.646], [4.176, 4.738, 20.89], [0.831, 4.805, 20.968], [0.757, 1.214, 24.648], [0.759, 3.652, 24.587], [5.929, 10.075, 18.792], [2.507, 7.605, 24.225], [4.266, 2.123, 20.816], [7.762, 6.458, 24.65], [9.506, 0.881, 22.838], [6.009, 0.886, 22.836], [2.434, 4.63, 18.859], [5.679, 7.121, 19.646], [6.505, 9.951, 15.967], [2.524, 2.03, 18.952], [9.508, 6.136, 22.832], [9.505, 8.857, 22.644], [4.257, 6.459, 24.645], [4.182, 0.763, 19.275], [7.755, 10.271, 23.131], [6.007, 2.362, 24.216], [0.511, 7.669, 20.358], [2.481, 3.389, 20.544], [7.855, 2.395, 20.445], [6.066, 4.629, 19.002], [2.508, 2.362, 24.215], [4.247, 9.744, 20.855], [2.505, 6.138, 22.831], [4.334, 5.501, 17.048], [0.805, 10.13, 21.02], [7.56, 5.987, 19.188], [7.757, 1.212, 24.651], [9.508, 7.604, 24.225], [0.757, 8.899, 24.601], [6.008, 7.607, 24.227], [2.849, 7.152, 19.475], [7.752, 8.898, 24.603], [0.6, 0.792, 17.02], [6.606, 2.065, 10.585], [8.614, 8.939, 17.045], [10.011, 2.511, 18.486], [0.658, 2.289, 20.736], [5.633, 2.123, 18.672], [2.442, 9.711, 16.549], [4.971, 7.836, 13.091], [9.167, 2.041, 13.598], [9.534, 5.471, 15.876], [10.352, 2.983, 15.778], [5.57, 10.161, 13.789], [3.349, 6.042, 12.006], [5.86, 6.314, 15.681], [7.007, 4.397, 14.735], [2.99, 3.178, 16.626], [7.546, 6.416, 17.226]]}, "run_times": ["melt and quench of 2 cells with the learned potential PET-MAD, 64 runs (160 atoms): 2,989 to 5,808 s each on 4 vCPUs (AMD EPYC, Intel Xeon).", "r²SCAN relaxation, 128 runs (160 atoms): 133 to 1,210 s each on 16 vCPUs (AMD EPYC, Intel Xeon).", "HSE06 single point, 4 runs (160 atoms): 426 to 1,100 s each on 16 vCPUs (AMD EPYC, Intel Xeon)."]}